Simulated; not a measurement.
{"formula": "CaZnF4", "space_group": "P2_1/c", "property": "electric field gradients and quadrupole couplings", "method": {"name": "r²SCAN", "program": "dft", "known_error": "In our tests on 74 crystals, 83 quadrupole couplings of various elements lay typically 10% from the measured ones, and within 25% four times in five, though small ones can be far off."}, "notes": ["The gradients are for atoms at rest. Vzz is the tensor's principal value of largest size. A coupling is the size of eQVzz/h, for the isotope's tabulated quadrupole moment Q (Stone, IAEA, INDC(NDS)-0833, 2021). A site's number counts its element's sites in the structure's order.", "The remaining notes are on the crystal's structure and ground state.", "The gap of a halide in r²SCAN is typically 25 to 35% too narrow, by our tests."], "caution": "Some of these results are doubtful; see the notes after them.", "values": {"sites": {"Ca": {"Vzz_1e21_V_per_m2": 3.87, "asymmetry": 0.62, "isotope": "43Ca", "quadrupole_coupling_size_MHz": 3.82, "highest_NQR_line_MHz": 0.786}, "Zn": {"Vzz_1e21_V_per_m2": 5.56, "asymmetry": 0.93, "Vzz_axis": "at 83° to its shortest bond (to F)", "isotope": "67Zn", "quadrupole_coupling_size_MHz": 16.4, "highest_NQR_line_MHz": 4.39}, "F1": {"Vzz_1e21_V_per_m2": 5.92, "asymmetry": 0.5}, "F2": {"Vzz_1e21_V_per_m2": 4.72, "asymmetry": 0.76}}}, "structure": {"cell": {"a": 5.249, "b": 5.337, "c": 5.318, "beta": 94.48}, "sites": [["Ca", "2a", 0, 0, 0], ["Zn", "2d", 0.5, 0, 0.5], ["F", "4e", 0.1817, 0.1549, 0.3688], ["F", "4e", 0.335, 0.6871, 0.2887]], "relaxed_in": "r²SCAN", "starting_structure": "a calculated one from the Alexandria database"}, "ground_state": {"method": "r²SCAN", "program": "dft", "energy_above_hull_meV_per_atom": 40, "magnetic_order": "none"}, "notes_on_the_results": {"notes": ["Where the asymmetry is near 1, Vzz's sign and axis say little.", "The remaining notes are on the crystal's structure and ground state.", "Another structure of this formula, a measured one (COD 1529060) in space group I4_1/a, lies 28 meV per atom below the crystal."]}, "run_times": {"this_property": ["r²SCAN single point with electric field gradients (12 atoms, 280 k-points): 15 s on 4 vCPUs (AMD EPYC)."]}}